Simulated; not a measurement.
{"formula": "Ti8Bi9", "space_group": "P4/nmm", "property": "a calculation that gave no result", "of": {"calculation": "small strains"}, "method": {"name": "small strains, for the crystal as relaxed in r²SCAN", "program": "The DFT code for the ground state"}, "notes": ["The remaining notes are on the crystal's structure and ground state.", "r²SCAN can give a metal moments that are too large, or that the real one lacks, and can choose the wrong order."], "caution": "The crystal's structure or ground state is in some doubt; see the notes after the results.", "structure": {"origin_choice": 2, "cell": {"a": 10.294, "c": 7.429}, "sites": [["Ti", "2c", 0.25, 0.25, 0.0799], ["Ti", "2c", 0.25, 0.25, 0.5798], ["Ti", "4d", 0, 0, 0], ["Ti", "8i", 0.25, 0.6102, 0.1541], ["Bi", "2b", 0.75, 0.25, 0.5], ["Bi", "8i", 0.25, 0.0118, 0.8127], ["Bi", "8j", 0.0853, 0.0853, 0.3472]], "relaxed_in": "r²SCAN", "starting_structure": "a calculated one from the Materials Project"}, "ground_state": {"method": "r²SCAN", "program": "dft", "energy_above_hull_meV_per_atom": 0, "magnetic_order": "antiferromagnetic", "kind_of_order_is_decided_in_this_method": false}, "notes_on_the_results": {"notes": ["A strained cell's calculation didn't finish.", "The remaining notes are on the crystal's structure and ground state.", "The magnetic order is undecided, since the lowest states are too close to rank with confidence."]}, "run_times": {"this_calculation": ["r²SCAN relaxation in a fixed cell for the elastic constants, 3 runs (68 atoms, 75 k-points, spin-polarised): from 7.0 min (4 steps) to 29 min (8 steps) on 16 vCPUs, summing to 58 min.", "r²SCAN relaxation in a fixed cell for the elastic constants, 2 runs (68 atoms, 75 k-points, spin-polarised): 47 min (3 steps) and 11 h (6 steps) on 16 vCPUs.", "r²SCAN relaxation in a fixed cell for the elastic constants, unfinished (68 atoms, 75 k-points, spin-polarised): 7.5 h on 32 vCPUs (Intel Xeon).", "Together these used 450 vCPU-hours."]}}